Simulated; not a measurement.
{"formula": "BaMgRhSi", "space_group": "P4/nmm", "property": "relaxed structure and formation energy", "method": {"name": "r²SCAN", "program": "dft", "known_error": "On alloys and other crystals with few anions or none in our tests, it missed measured formation enthalpies by 0.05 eV per atom and volumes by 1.5% on average. Its competing phases and elements may have used any of our builds. Put on one zero, their energies agreed within 0.13 meV per atom in nine of ten, but about one magnetic run in fifty ended in another state."}, "notes": ["A learned potential took the relaxation's first steps, and DFT finished it. No distortion of lower symmetry was looked for, except any that an order of spins or orbitals brings, so the crystal may be unstable against one.", "The hull is built from a list of measured and predicted phases of these elements, in the same method. Most of those were relaxed by a learned potential and then loosely by DFT, which in a few left the potential's cell as it was.", "In our tests the cohesive energies of 22 transition metals missed by 0.4 eV per atom on average, and a compound carries its elements' errors in proportion.", "The states at the Fermi level are averaged over about 0.1 eV.", "The formation energy is relative to bcc Ba, hcp Mg, fcc Rh and diamond Si.", "Our list of phases has no other structure of this formula, so none was compared."], "structure": {"origin_choice": 2, "cell": {"a": 4.113, "c": 12.957}, "sites": [["Ba", "2c", 0.25, 0.25, 0.272], ["Mg", "2a", 0.75, 0.25, 0], ["Rh", "2b", 0.75, 0.25, 0.5], ["Si", "2c", 0.25, 0.25, 0.5911]], "relaxed_in": "r²SCAN", "before_relaxation": {"source": "a calculated one from the Alexandria database", "space_group": "P4/nmm", "origin_choice": 2, "cell": {"a": 4.148, "c": 12.784}, "sites": [["Ba", "2c", 0.25, 0.25, 0.2692], ["Mg", "2a", 0.75, 0.25, 0], ["Rh", "2b", 0.75, 0.25, 0.5], ["Si", "2c", 0.25, 0.25, 0.5938]]}}, "values": {"formation_energy_eV_per_atom": -0.562, "energy_above_hull_meV_per_atom": 93, "cohesive_energy_eV_per_atom": 4.03, "band_gap_eV": 0.0, "states_at_fermi_level_per_eV_per_atom": 0.35, "unenhanced_sommerfeld_coefficient_mJ_per_K2_per_mol_of_atoms": 0.82, "density_g_per_cm3": 4.43, "volume_Å3_per_atom": 27.4, "magnetic_order": "none", "dimensions_of_bonding": 3, "is_polar": false, "nearest_neighbours_Å": {"Rh–Si": 2.37, "Mg–Mg": 2.91, "Ba–Si": 3.41}, "neighbours": {"Ba": "4 Si at 3.41 Å, 4 Rh at 3.60 Å, 4 Mg at 4.08 Å and 4 Ba at 4.11 Å", "Mg": "4 Mg at 2.91 Å and 4 Ba at 4.08 Å", "Rh": "4 Si at 2.37 Å, 4 Rh at 2.91 Å and 4 Ba at 3.60 Å", "Si": "4 Rh at 2.37 Å and 4 Ba at 3.41 Å"}, "shortest_distances_of_other_pairs_Å": {"Si–Si": 3.75}, "lowest_mixture_of_other_formulas": [{"formula": "BaRhSi", "space_group": "P4/nmm", "share_of_atoms": 0.647, "formation_energy_eV_per_atom": -0.849, "structure_is_from": "OQMD"}, {"formula": "Mg44Rh7", "space_group": "F-43m", "share_of_atoms": 0.25, "formation_energy_eV_per_atom": -0.228, "structure_is_from": "the Materials Project"}, {"formula": "BaMgSi", "space_group": "P4/nmm", "share_of_atoms": 0.103, "formation_energy_eV_per_atom": -0.477, "structure_is_from": "the Materials Project"}], "energy_above_that_mixture_meV_per_atom": 93}, "notes_on_the_results": {"notes": ["No moments survive from a start with parallel spins. The first, coarse run had moments, which died in the relaxation."]}, "run_times": {"relaxation_and_ground_state": ["The learned potential PET-MAD, first guess at the structure, which DFT may not use (8 atoms): 13 s on 4 vCPUs (Intel Xeon).", "r²SCAN single point, 3 runs (8 atoms): from 12 s (144 k-points, light settings) to 21 s (144 k-points, spin-polarised, light settings) on 4 vCPUs (Intel Xeon), summing to 50 s.", "r²SCAN relaxation, 2 runs (8 atoms): 8 s (392 k-points, 4 steps) and 9 s (243 k-points, spin-polarised, 6 steps) on 16 vCPUs (AMD EPYC).", "r²SCAN single point with band energies (8 atoms, 196 k-points, bands at 123 k-points): 5 s on 16 vCPUs (AMD EPYC).", "Together these used 10 vCPU-minutes."]}}